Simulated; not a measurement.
{"series": "A film of a tetragonal (P4mm) perovskite-type crystal (001), 16 cation planes thick, ending in BO₂ below and AO above, at the polar bulk's lattice, between V(001) electrodes", "what_changes": "the film", "about": "These values are gathered from the members' own records, and the series may have further members that aren't given here. A pair of members is compared in the methods that have both. The methods disagree on it if two put it in opposite orders, each by more than any stated margin, and it's otherwise too close to tell if one is within that margin. Signs are counted likewise. A percentage is null where the mean size is within the margin. Agreement between methods doesn't show that they're right.", "quantities": [{"quantity": "the electron barrier at the top electrode, with the polarisation pointing away from it, with HSE06's band edges, in eV", "methods_and_checks": ["Each is a shorted, periodic stack at 0 K, relaxed in r²SCAN+rVV10 in VASP from one domain, with interfaces that the learned potential PET-MAD proposed. The other methods are single points on that structure. The electrodes are strained onto the film, by amounts and in cells that can differ between members. An alloy is one ordered arrangement. A stack with an electrode of pure Fe, Co or Ni has collinear spin, and any other has no spin, even if it's magnetic. A barrier is the distance from the Fermi level to the film's band edge, extrapolated to its outermost cations along the straight line of the electrostatic potential at its middle's atoms, whose slope is the field. In a polar (001) fluorite that line is fitted with a tail from each face, which falls to 31% a plane, so its field is the one that the middle would have without the faces' distortions. The values with HSE06's edges are r²SCAN+rVV10's, moved by HSE06's shift of the edge in the film's bulk, so for one bulk their changes are r²SCAN+rVV10's own. These ideal interfaces miss our marks against measured ones, which are rough, oxidised and full of defects. Our 52 barriers with HSE06's edges are a mean of 0.6 eV (28%) off, counting three that we couldn't calculate as wholly wrong, and their changes between electrodes 0.47 eV (94%), with 71% of signs right. In GaN the Fermi level always came out too near the valence band, by up to 1.2 eV. In our own tests, HSE06 in the whole stack differed from its edges alone by a mean of 0.15 eV, and by up to 0.7 (25%). An electrode twice as thick moved two stacks' barriers by up to 0.07 eV (3%), and Quantum ESPRESSO matched VASP's PBEsol barriers to a mean of 0.01 eV (under 1%). Faces of nearly the same energy can have very different barriers, and the search can miss a lower one. Between HfO₂, Hf₀.₅Zr₀.₅O₂ and ZrO₂ on one electrode, beyond the usual shift between those films, 30% of the barriers differed by over 0.25 eV (14% of their mean), and the worst by 2.5 eV, which can reverse the change on switching. So such a difference may come from the face that was found, and not from the film or electrode."]}, {"quantity": "the electron barrier at the top electrode, with the polarisation pointing away from it, in eV", "methods_and_checks": ["Each is a shorted, periodic stack at 0 K, relaxed in r²SCAN+rVV10 in VASP from one domain, with interfaces that the learned potential PET-MAD proposed. The other methods are single points on that structure. The electrodes are strained onto the film, by amounts and in cells that can differ between members. An alloy is one ordered arrangement. A stack with an electrode of pure Fe, Co or Ni has collinear spin, and any other has no spin, even if it's magnetic. A barrier is the distance from the Fermi level to the film's band edge, extrapolated to its outermost cations along the straight line of the electrostatic potential at its middle's atoms, whose slope is the field. In a polar (001) fluorite that line is fitted with a tail from each face, which falls to 31% a plane, so its field is the one that the middle would have without the faces' distortions. These ideal interfaces miss our marks against measured ones, which are rough, oxidised and full of defects. Our 52 barriers with HSE06's edges are a mean of 0.6 eV (28%) off, counting three that we couldn't calculate as wholly wrong, and their changes between electrodes 0.47 eV (94%), with 71% of signs right. In GaN the Fermi level always came out too near the valence band, by up to 1.2 eV. In our own tests, HSE06 in the whole stack differed from its edges alone by a mean of 0.15 eV, and by up to 0.7 (25%). An electrode twice as thick moved two stacks' barriers by up to 0.07 eV (3%), and Quantum ESPRESSO matched VASP's PBEsol barriers to a mean of 0.01 eV (under 1%). Faces of nearly the same energy can have very different barriers, and the search can miss a lower one. Between HfO₂, Hf₀.₅Zr₀.₅O₂ and ZrO₂ on one electrode, beyond the usual shift between those films, 30% of the barriers differed by over 0.25 eV (14% of their mean), and the worst by 2.5 eV, which can reverse the change on switching. So such a difference may come from the face that was found, and not from the film or electrode."]}, {"quantity": "the upward polarisation in the film's middle, as a share of the bulk's at the same strain, after relaxing from the upward state", "methods_and_checks": ["Each is a shorted, periodic stack at 0 K, relaxed in r²SCAN+rVV10 in VASP from one domain, with interfaces that the learned potential PET-MAD proposed. The other methods are single points on that structure. The electrodes are strained onto the film, by amounts and in cells that can differ between members. An alloy is one ordered arrangement. A stack with an electrode of pure Fe, Co or Ni has collinear spin, and any other has no spin, even if it's magnetic. The barriers' changes on switching also miss our mark. Eight are a mean of 0.7 eV (130%) from measured ones, which is worse than guessing no change. SrRuO₃'s screening length on BaTiO₃ is 2.1 and 3.4 times two measured ones. An electrode twice as thick moved two stacks' changes by 0.05 eV (14 and 10%). Faces of nearly the same energy can have very different barriers, and the search can miss a lower one. Between HfO₂, Hf₀.₅Zr₀.₅O₂ and ZrO₂ on one electrode, beyond the usual shift between those films, 30% of the barriers differed by over 0.25 eV (14% of their mean), and the worst by 2.5 eV, which can reverse the change on switching. So such a difference may come from the face that was found, and not from the film or electrode."], "members": [{"member": "BaTiO₃", "note": "Its cell has 16 Å², with an electrode strained by up to 6%. Polarised upwards: Its polarisation reversed. It has doubts on the k-mesh. ", "r²SCAN+rVV10": -1.07}, {"member": "KNbO₃", "note": "Its cell has 16 Å², with an electrode strained by up to 6%. Polarised upwards: Its polarisation reversed. It has doubts on the k-mesh. ", "r²SCAN+rVV10": -1.02}, {"member": "PbTiO₃", "note": "Its cell has 15 Å², with an electrode strained by up to 8%. It has doubts on the k-mesh, spin and a barrier that electrons in the film probably pin. ", "r²SCAN+rVV10": 1.05}, {"member": "PbZr₀.₅Ti₀.₅O₃", "note": "Its cell has 32 Å², with an electrode strained by up to 5%. It has no rotation axis, so its faces can slide as they relax. It has doubts on the k-mesh, spin and carriers that may spill into the film in r²SCAN+rVV10. ", "r²SCAN+rVV10": 1.05}]}, {"quantity": "the downward polarisation in the film's middle, as a share of the bulk's at the same strain, after relaxing from the downward state", "methods_and_checks": ["Each is a shorted, periodic stack at 0 K, relaxed in r²SCAN+rVV10 in VASP from one domain, with interfaces that the learned potential PET-MAD proposed. The other methods are single points on that structure. The electrodes are strained onto the film, by amounts and in cells that can differ between members. An alloy is one ordered arrangement. A stack with an electrode of pure Fe, Co or Ni has collinear spin, and any other has no spin, even if it's magnetic. The barriers' changes on switching also miss our mark. Eight are a mean of 0.7 eV (130%) from measured ones, which is worse than guessing no change. SrRuO₃'s screening length on BaTiO₃ is 2.1 and 3.4 times two measured ones. An electrode twice as thick moved two stacks' changes by 0.05 eV (14 and 10%). Faces of nearly the same energy can have very different barriers, and the search can miss a lower one. Between HfO₂, Hf₀.₅Zr₀.₅O₂ and ZrO₂ on one electrode, beyond the usual shift between those films, 30% of the barriers differed by over 0.25 eV (14% of their mean), and the worst by 2.5 eV, which can reverse the change on switching. So such a difference may come from the face that was found, and not from the film or electrode."], "members": [{"member": "BaTiO₃", "note": "Its cell has 16 Å², with an electrode strained by up to 6%. Polarised upwards: Its polarisation reversed. It has doubts on the k-mesh. ", "r²SCAN+rVV10": 1.06}, {"member": "KNbO₃", "note": "Its cell has 16 Å², with an electrode strained by up to 6%. Polarised upwards: Its polarisation reversed. It has doubts on the k-mesh. ", "r²SCAN+rVV10": 1.02}, {"member": "PbTiO₃", "note": "Its cell has 15 Å², with an electrode strained by up to 8%. It has doubts on the k-mesh, spin and a barrier that electrons in the film probably pin. ", "r²SCAN+rVV10": 0.94}, {"member": "PbZr₀.₅Ti₀.₅O₃", "note": "Its cell has 32 Å², with an electrode strained by up to 5%. It has no rotation axis, so its faces can slide as they relax. It has doubts on the k-mesh, spin and carriers that may spill into the film in r²SCAN+rVV10. ", "r²SCAN+rVV10": 0.85}]}, {"quantity": "the electron barrier at the top electrode, with the polarisation pointing towards it, with HSE06's band edges, in eV", "methods_and_checks": ["Each is a shorted, periodic stack at 0 K, relaxed in r²SCAN+rVV10 in VASP from one domain, with interfaces that the learned potential PET-MAD proposed. The other methods are single points on that structure. The electrodes are strained onto the film, by amounts and in cells that can differ between members. An alloy is one ordered arrangement. A stack with an electrode of pure Fe, Co or Ni has collinear spin, and any other has no spin, even if it's magnetic. A barrier is the distance from the Fermi level to the film's band edge, extrapolated to its outermost cations along the straight line of the electrostatic potential at its middle's atoms, whose slope is the field. In a polar (001) fluorite that line is fitted with a tail from each face, which falls to 31% a plane, so its field is the one that the middle would have without the faces' distortions. The values with HSE06's edges are r²SCAN+rVV10's, moved by HSE06's shift of the edge in the film's bulk, so for one bulk their changes are r²SCAN+rVV10's own. These ideal interfaces miss our marks against measured ones, which are rough, oxidised and full of defects. Our 52 barriers with HSE06's edges are a mean of 0.6 eV (28%) off, counting three that we couldn't calculate as wholly wrong, and their changes between electrodes 0.47 eV (94%), with 71% of signs right. In GaN the Fermi level always came out too near the valence band, by up to 1.2 eV. In our own tests, HSE06 in the whole stack differed from its edges alone by a mean of 0.15 eV, and by up to 0.7 (25%). An electrode twice as thick moved two stacks' barriers by up to 0.07 eV (3%), and Quantum ESPRESSO matched VASP's PBEsol barriers to a mean of 0.01 eV (under 1%). Faces of nearly the same energy can have very different barriers, and the search can miss a lower one. Between HfO₂, Hf₀.₅Zr₀.₅O₂ and ZrO₂ on one electrode, beyond the usual shift between those films, 30% of the barriers differed by over 0.25 eV (14% of their mean), and the worst by 2.5 eV, which can reverse the change on switching. So such a difference may come from the face that was found, and not from the film or electrode."], "members": [{"member": "PbTiO₃", "note": "Its cell has 15 Å², with an electrode strained by up to 8%. It has doubts on the k-mesh, spin and a barrier that electrons in the film probably pin. ", "HSE06's edges on r²SCAN+rVV10's line-up": 0.58}, {"member": "PbZr₀.₅Ti₀.₅O₃", "note": "Its cell has 32 Å², with an electrode strained by up to 5%. It has no rotation axis, so its faces can slide as they relax. It has doubts on the k-mesh, spin and carriers that may spill into the film in r²SCAN+rVV10. ", "HSE06's edges on r²SCAN+rVV10's line-up": 0.96}]}, {"quantity": "the electron barrier at the top electrode, with the polarisation pointing towards it, in eV", "methods_and_checks": ["Each is a shorted, periodic stack at 0 K, relaxed in r²SCAN+rVV10 in VASP from one domain, with interfaces that the learned potential PET-MAD proposed. The other methods are single points on that structure. The electrodes are strained onto the film, by amounts and in cells that can differ between members. An alloy is one ordered arrangement. A stack with an electrode of pure Fe, Co or Ni has collinear spin, and any other has no spin, even if it's magnetic. A barrier is the distance from the Fermi level to the film's band edge, extrapolated to its outermost cations along the straight line of the electrostatic potential at its middle's atoms, whose slope is the field. In a polar (001) fluorite that line is fitted with a tail from each face, which falls to 31% a plane, so its field is the one that the middle would have without the faces' distortions. These ideal interfaces miss our marks against measured ones, which are rough, oxidised and full of defects. Our 52 barriers with HSE06's edges are a mean of 0.6 eV (28%) off, counting three that we couldn't calculate as wholly wrong, and their changes between electrodes 0.47 eV (94%), with 71% of signs right. In GaN the Fermi level always came out too near the valence band, by up to 1.2 eV. In our own tests, HSE06 in the whole stack differed from its edges alone by a mean of 0.15 eV, and by up to 0.7 (25%). An electrode twice as thick moved two stacks' barriers by up to 0.07 eV (3%), and Quantum ESPRESSO matched VASP's PBEsol barriers to a mean of 0.01 eV (under 1%). Faces of nearly the same energy can have very different barriers, and the search can miss a lower one. Between HfO₂, Hf₀.₅Zr₀.₅O₂ and ZrO₂ on one electrode, beyond the usual shift between those films, 30% of the barriers differed by over 0.25 eV (14% of their mean), and the worst by 2.5 eV, which can reverse the change on switching. So such a difference may come from the face that was found, and not from the film or electrode."], "members": [{"member": "PbTiO₃", "note": "Its cell has 15 Å², with an electrode strained by up to 8%. It has doubts on the k-mesh, spin and a barrier that electrons in the film probably pin. ", "r²SCAN+rVV10": 0.05, "PBEsol": 0.02, "RPBE": 0.03}, {"member": "PbZr₀.₅Ti₀.₅O₃", "note": "Its cell has 32 Å², with an electrode strained by up to 5%. It has no rotation axis, so its faces can slide as they relax. It has doubts on the k-mesh, spin and carriers that may spill into the film in r²SCAN+rVV10. ", "r²SCAN+rVV10": 0.65, "PBEsol": 0.49, "LDA": 0.44, "RPBE": 0.49}]}, {"quantity": "the top electrode's electron barrier with the polarisation pointing away from it, less that with it pointing towards it, in eV", "methods_and_checks": ["Each is a shorted, periodic stack at 0 K, relaxed in r²SCAN+rVV10 in VASP from one domain, with interfaces that the learned potential PET-MAD proposed. The other methods are single points on that structure. The electrodes are strained onto the film, by amounts and in cells that can differ between members. An alloy is one ordered arrangement. A stack with an electrode of pure Fe, Co or Ni has collinear spin, and any other has no spin, even if it's magnetic. A barrier is the distance from the Fermi level to the film's band edge, extrapolated to its outermost cations along the straight line of the electrostatic potential at its middle's atoms, whose slope is the field. In a polar (001) fluorite that line is fitted with a tail from each face, which falls to 31% a plane, so its field is the one that the middle would have without the faces' distortions. A cubic electrode on a perovskite starts from one registry in both polarities, and otherwise each polarity has its own lowest interfaces. A change in their bonding can outweigh the imperfect screening, and reverse the sign. The barriers' changes on switching also miss our mark. Eight are a mean of 0.7 eV (130%) from measured ones, which is worse than guessing no change. SrRuO₃'s screening length on BaTiO₃ is 2.1 and 3.4 times two measured ones. An electrode twice as thick moved two stacks' changes by 0.05 eV (14 and 10%). Faces of nearly the same energy can have very different barriers, and the search can miss a lower one. Between HfO₂, Hf₀.₅Zr₀.₅O₂ and ZrO₂ on one electrode, beyond the usual shift between those films, 30% of the barriers differed by over 0.25 eV (14% of their mean), and the worst by 2.5 eV, which can reverse the change on switching. So such a difference may come from the face that was found, and not from the film or electrode."]}, {"quantity": "the top electrode's effective screening length, in Å", "methods_and_checks": ["Each is a shorted, periodic stack at 0 K, relaxed in r²SCAN+rVV10 in VASP from one domain, with interfaces that the learned potential PET-MAD proposed. The other methods are single points on that structure. The electrodes are strained onto the film, by amounts and in cells that can differ between members. An alloy is one ordered arrangement. A stack with an electrode of pure Fe, Co or Ni has collinear spin, and any other has no spin, even if it's magnetic. A barrier is the distance from the Fermi level to the film's band edge, extrapolated to its outermost cations along the straight line of the electrostatic potential at its middle's atoms, whose slope is the field. In a polar (001) fluorite that line is fitted with a tail from each face, which falls to 31% a plane, so its field is the one that the middle would have without the faces' distortions. The effective screening length is ε₀ times the barrier's change on switching, over the displacement field's. A cubic electrode on a perovskite starts from one registry in both polarities, and otherwise each polarity has its own lowest interfaces. A change in their bonding can outweigh the imperfect screening, and reverse the sign. The barriers' changes on switching also miss our mark. Eight are a mean of 0.7 eV (130%) from measured ones, which is worse than guessing no change. SrRuO₃'s screening length on BaTiO₃ is 2.1 and 3.4 times two measured ones. An electrode twice as thick moved two stacks' changes by 0.05 eV (14 and 10%). Faces of nearly the same energy can have very different barriers, and the search can miss a lower one. Between HfO₂, Hf₀.₅Zr₀.₅O₂ and ZrO₂ on one electrode, beyond the usual shift between those films, 30% of the barriers differed by over 0.25 eV (14% of their mean), and the worst by 2.5 eV, which can reverse the change on switching. So such a difference may come from the face that was found, and not from the film or electrode."]}, {"quantity": "the built-in voltage, as the top's electron barrier less the bottom's at no displacement field, in V", "methods_and_checks": ["Each is a shorted, periodic stack at 0 K, relaxed in r²SCAN+rVV10 in VASP from one domain, with interfaces that the learned potential PET-MAD proposed. The other methods are single points on that structure. The electrodes are strained onto the film, by amounts and in cells that can differ between members. An alloy is one ordered arrangement. A stack with an electrode of pure Fe, Co or Ni has collinear spin, and any other has no spin, even if it's magnetic. A barrier is the distance from the Fermi level to the film's band edge, extrapolated to its outermost cations along the straight line of the electrostatic potential at its middle's atoms, whose slope is the field. In a polar (001) fluorite that line is fitted with a tail from each face, which falls to 31% a plane, so its field is the one that the middle would have without the faces' distortions. The four built-in voltages that we checked against measurements were a mean of 1.3 V (about 190%) off, and two had the wrong sign. Faces of nearly the same energy can have very different barriers, and the search can miss a lower one. Between HfO₂, Hf₀.₅Zr₀.₅O₂ and ZrO₂ on one electrode, beyond the usual shift between those films, 30% of the barriers differed by over 0.25 eV (14% of their mean), and the worst by 2.5 eV, which can reverse the change on switching. So such a difference may come from the face that was found, and not from the film or electrode."]}, {"quantity": "the energy polarised upwards less downwards, in J/m²", "methods_and_checks": ["Each is a shorted, periodic stack at 0 K, relaxed in r²SCAN+rVV10 in VASP from one domain, with interfaces that the learned potential PET-MAD proposed. The other methods are single points on that structure. The electrodes are strained onto the film, by amounts and in cells that can differ between members. An alloy is one ordered arrangement. A stack with an electrode of pure Fe, Co or Ni has collinear spin, and any other has no spin, even if it's magnetic. These energies have no measured values to be checked against. Faces of nearly the same energy can have very different barriers, and the search can miss a lower one. Between HfO₂, Hf₀.₅Zr₀.₅O₂ and ZrO₂ on one electrode, beyond the usual shift between those films, 30% of the barriers differed by over 0.25 eV (14% of their mean), and the worst by 2.5 eV, which can reverse the change on switching. So such a difference may come from the face that was found, and not from the film or electrode."], "members": [{"member": "PbTiO₃", "note": "Its cell has 15 Å², with an electrode strained by up to 8%. It has doubts on the k-mesh, spin and a barrier that electrons in the film probably pin. ", "r²SCAN+rVV10": -0.03, "PBEsol": 0.08, "LDA": 0.51, "RPBE": -0.88}, {"member": "PbZr₀.₅Ti₀.₅O₃", "note": "Its cell has 32 Å², with an electrode strained by up to 5%. It has no rotation axis, so its faces can slide as they relax. It has doubts on the k-mesh, spin and carriers that may spill into the film in r²SCAN+rVV10. ", "r²SCAN+rVV10": 0.67, "PBEsol": 1.02, "LDA": 1.38, "RPBE": 0.07}], "agreement": {"margin": 0.03, "all methods": {"on_each_member's_sign": {"agree": 1, "disagree": 1}, "on_each_pair's_order": {"agree": 1, "disagree": 0}}, "PBEsol against r²SCAN+rVV10": {"on_each_member's_sign": {"agree": 1, "disagree": 0, "too_close_to_tell": 1}, "on_each_pair's_order": {"agree": 1, "disagree": 0}, "mean_absolute_difference_as_percent_of_the_mean_size": 65.7, "mean_absolute_difference_in_changes_between_members_as_percent_of_their_mean_size": 34.3}, "LDA against r²SCAN+rVV10": {"on_each_member's_sign": {"agree": 1, "disagree": 0, "too_close_to_tell": 1}, "on_each_pair's_order": {"agree": 1, "disagree": 0}, "mean_difference": 0.625, "mean_absolute_difference_as_percent_of_the_mean_size": 178.6, "mean_absolute_difference_in_changes_between_members_as_percent_of_their_mean_size": 24.3}, "RPBE against r²SCAN+rVV10": {"on_each_member's_sign": {"agree": 1, "disagree": 0, "too_close_to_tell": 1}, "on_each_pair's_order": {"agree": 1, "disagree": 0}, "mean_difference": -0.725, "mean_absolute_difference_as_percent_of_the_mean_size": 207.1, "mean_absolute_difference_in_changes_between_members_as_percent_of_their_mean_size": 35.7}}}]}